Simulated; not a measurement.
{"formula": "Cu2Al2Te3Se", "space_group": "C2", "property": "vacancy", "of": {"defect": "Al vacancy", "ends_as": "Cu on Al's site beside a vacancy of Cu", "charge": 0}, "method": {"name": "r²SCAN+rVV10 supercell, relaxed in a fixed cell", "program": "dft", "known_error": "In 25 pure metals the vacancy's energy was 0.3 eV from the measured one on average and up to 1.1 eV off, and five vacancies other than O's in compounds with a gap were 0.2 to 1.1 eV too low; no alloy or metallic compound was checked, and of magnetic compounds only two oxides, whose O vacancies were 0.3 and 0.9 eV too high."}, "notes": ["It is in a supercell of 64 atoms that repeats every 11.8 Å.", "In the compound the chemical potential of Al is at most its element's, and wherever it is lower, the vacancy costs less by as much.", "This functional tends to spread holes that may really be localised, with a distortion and a deep level, and no starting structure was made to localise a single one.", "Only the neutral defect was calculated, though in a crystal with a gap a charged one may cost less.", "The values leave out spin–orbit coupling.", "The remaining notes are on the crystal's structure and ground state.", "r²SCAN+rVV10 puts Cu's and Ag's filled d levels too high, so such a compound's gap is typically 0.6 to 1.1 eV too narrow, and can close."], "caution": "Some of these results are doubtful; see the notes after them.", "values": {"formation_energy_with_its_atom_put_in_its_element_eV": 2.01, "the_same_with_no_atom_moved_eV": 3.03, "element_as": "fcc Al (space group Fm-3m)", "change_of_net_moment_muB": 1.2}, "structure": {"cell": {"a": 13.076, "b": 5.901, "c": 5.909, "beta": 116.39}, "sites": [["Cu", "4c", 0.1195, 0, 0.8569], ["Al", "4c", 0.1204, 0.474, 0.3827], ["Te", "2a", 0, 0.7421, 0], ["Te", "4c", 0.2498, 0.7359, 0.7594], ["Se", "2b", 0, 0.236, 0.5]], "relaxed_in": "r²SCAN+rVV10", "starting_structure": "a calculated one from the Open Quantum Materials Database"}, "ground_state": {"method": "r²SCAN+rVV10", "program": "dft", "energy_above_hull_meV_per_atom": 13, "magnetic_order": "none"}, "notes_on_the_results": {"notes": ["Relaxing moves the nearest atoms: 1 Se by under 0.01 Å; 3 Te by 0.07 Å inwards on average. One Cu atom moves into the empty site and leaves its own, so the defect is an antisite beside a vacancy of Cu. The distances that shorten by 0.4 Å or more, to under 3.6 Å, are 1 Cu–Te from 6.45 to 2.57 Å, 1 Cu–Se from 4.93 to 2.40 Å and 1 Cu–Te from 4.83 to 2.57 Å.", "The crystal's gap in r²SCAN+rVV10 is 1.41 eV, and the vacancy leaves 3.0 holes in the valence band or near it. Electrons or holes crowd the band of so small a cell, and an estimate of that, 0.20 eV, has been taken off the energy. Even so, the vacancy's energy can lie 0.5 eV from a lone one's.", "A learned potential (PET-OMat) gave DFT its first guess, and found no other low minimum by pushing the atoms around this vacancy. Eight further starting structures for DFT had a new bond between two of the vacancy's anions, or one anion moved into the empty site. Those gave no clearly lower form. The potential also relaxed nearby atoms of other elements into the empty site. Only its lowest result was a further starting structure for DFT, with one Cu moved in from 4.2 Å away. That led to the lowest form. No run began with a new bond between the anions around the site that the Cu left, which might lower the form with the moved Cu. A form with the site still empty could persist behind a barrier, which wasn't calculated. Such a search can miss a still lower form. Also relaxed: the same site from its first guess, 0.61 eV higher (its largest move is Te's 0.26 Å)."]}, "run_times": {"this_property": ["The learned potential PET-OMat, relaxations of a supercell with a vacancy (63 atoms, 1 defect position): 25 s on 16 vCPUs (Intel Xeon).", "r²SCAN+rVV10 relaxation in a fixed cell, 18 runs (63 atoms, 5 k-points): from 46 s (7 steps) to 5.0 min (13 steps) on 16 vCPUs (Intel Xeon), summing to 34 min.", "r²SCAN+rVV10 single point, 20 runs (63 atoms, spin-polarised): from 22 s to 3.4 min (both of those: 5 k-points) on 16 vCPUs, summing to 27 min.", "r²SCAN+rVV10 single point, 2 runs (8 atoms): 16 s (40 k-points) and 34 s (96 k-points) on 4 vCPUs (Intel Xeon).", "r²SCAN+rVV10 relaxation in a fixed cell, 3 runs (5 k-points): from 92 s (64 atoms, 4 steps) to 3.6 min (63 atoms, spin-polarised, 5 steps) on 16 vCPUs (Intel Xeon), summing to 7.8 min.", "r²SCAN+rVV10 single point, 5 runs (63 atoms, 5 k-points, spin-polarised): 3.7 to 6.0 min each on 4 vCPUs (Intel Xeon), summing to 24 min.", "r²SCAN+rVV10 single point (63 atoms, 12 k-points, spin-polarised): 8.0 min on 16 vCPUs (Intel Xeon).", "Together these used 22 vCPU-hours.", "Its runs, timed or not, include those on the perfect crystal, but not any shared ones behind its element's energy.", "Besides those, the learned potential PET-OMat, relaxations with an atom of another element moved into the empty site: 7 min on 16 vCPUs (AMD EPYC), for 64 vacancies at once."]}}